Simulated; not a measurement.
{"formula": "Cs3K3CoF8", "space_group": "C2/m", "property": "relaxed structure and formation energy", "method": {"name": "r²SCAN+U (U = 2.3 eV on Co)", "program": "dft", "known_error": "On oxides and halides with a U in our tests, it missed measured formation enthalpies by 0.03 eV per atom and volumes by 1% on average. Its competing phases and elements may have used any of our builds. Put on one zero, their energies agreed within 0.13 meV per atom in nine of ten, but about one magnetic run in fifty ended in another state."}, "notes": ["A learned potential took the relaxation's first steps, and DFT finished it. No distortion of lower symmetry was looked for, except any that an order of spins or orbitals brings, so the crystal may be unstable against one.", "The hull is built from a list of measured and predicted phases of these elements, in the same method. Most of those were relaxed by a learned potential and then loosely by DFT, which in a few left the potential's cell as it was.", "The energies of the metals with a U, and of O₂, F₂ and Cl₂, each have a shift that is fitted to measured formation enthalpies.", "In our tests on fluorides of Cr and Co, the method favoured the metal's higher valence by about 0.2 eV per metal atom, which bears on the energy above the hull.", "A label such as Cs1 counts that element's sites, in the structure's order.", "The formation energy is relative to bcc Cs, bcc K, Co's fitted energy and F₂'s fitted energy.", "Our list of phases has no other structure of this formula, so none was compared.", "In our tests on five chlorides and bromides, the gap in r²SCAN with a U was up to 1.5 eV too narrow. We have tested no fluoride, whose gap may be several eV too narrow.", "r²SCAN+U can choose the wrong magnetic order, or give one to a crystal that really has none.", "With a U, an order of the d orbitals can distort a crystal far more than it really does."], "caution": "Some of these results are doubtful; see the notes after them.", "structure": {"cell": {"a": 13.165, "b": 7.63, "c": 7.948, "beta": 123.35}, "sites": [["Cs", "2a", 0, 0, 0], ["Cs", "4e", 0.25, 0.25, 0], ["K", "2d", 0, 0.5, 0.5], ["K", "4f", 0.25, 0.25, 0.5], ["Co", "2c", 0, 0, 0.5], ["F", "4i", 0.1909, 0, 0.6763], ["F", "4i", 0.2621, 0, 0.2869], ["F", "8j", 0.0073, 0.1993, 0.3242]], "relaxed_in": "r²SCAN+U (U = 2.3 eV on Co)", "before_relaxation": {"source": "a calculated one from the Alexandria database", "space_group": "R-3m", "cell": {"a": 7.733, "c": 20.151}, "sites": [["Cs", "9d", 0.5, 0, 0.5], ["K", "9e", 0.5, 0, 0], ["Co", "3a", 0, 0, 0], ["F", "6c", 0, 0, 0.2615], ["F", "18h", 0.132, 0.868, 0.0592]]}}, "values": {"formation_energy_eV_per_atom": -2.781, "energy_above_hull_meV_per_atom": 57, "band_gap_eV": 3.3, "gap_is_direct": false, "least_direct_gap_eV": 3.39, "density_g_per_cm3": 3.62, "volume_Å3_per_atom": 22.23, "magnetic_order": "ferromagnetic", "kind_of_order_is_decided_in_this_method": false, "net_moment_μB_per_formula_unit": 3.0, "dimensions_of_bonding": 3, "is_polar": false, "nearest_neighbours_Å": {"Co–F": 2.1, "K–F": 2.61, "Cs–F": 2.91}, "neighbours": {"Cs1 and Cs2": "6 F at 2.91 to 2.95 Å", "K1 and K2": "6 F at 2.61 to 2.72 Å", "Co": "6 F at 2.10 Å [CoF₆ octahedron]", "F1 and F3": "1 Co at 2.10 Å, 2 K at 2.72 Å and 2 Cs at 2.94 to 2.95 Å", "F2": "3 K (2 at 2.61 and 1 at 2.62 Å) and 3 Cs at 2.91 Å"}, "shortest_distances_of_other_pairs_Å": {"Cs–Cs": 3.8, "K–K": 3.8, "K–Co": 3.8, "Cs–K": 3.97, "Cs–Co": 3.97}, "lowest_mixture_of_other_formulas": [{"formula": "Cs2CoF4", "space_group": "I4/mmm", "share_of_atoms": 0.467, "formation_energy_eV_per_atom": -2.742, "structure_is_by_analogy": true}, {"formula": "KF", "space_group": "Fm-3m", "share_of_atoms": 0.4, "formation_energy_eV_per_atom": -2.939, "structure_is_from": "the Materials Project"}, {"formula": "CsF", "space_group": "Fm-3m", "share_of_atoms": 0.133, "formation_energy_eV_per_atom": -2.867, "structure_is_from": "the Materials Project"}], "energy_above_that_mixture_meV_per_atom": 57}, "notes_on_the_results": {"notes": ["The crystal's structure is within 0.1 Å of space group R-3m.", "The crystal's relaxation began in space group R-3m with 15 atoms in the primitive cell, and didn't keep that symmetry.", "The magnetic order is undecided, since the lowest states are too close to rank with confidence. The spins lie 7.6 Å or more apart and hardly couple, so they would be paramagnetic at all but the lowest temperatures.", "Occupations of the d shells' natural orbitals, out of 1 for each spin, with U = 2.3 eV on Co: Co, majority 1.00 × 5 and minority 1.00 × 2, 0.08 × 2, 0.03.", "The electrons with a U may settle in several states, and this is the lowest that a search found in this cell. The orbitals with a U have less symmetry than the starting structure, and the atoms were free to follow.", "The band gap runs from the top of the valence bands at the zone-boundary point k = (1, 0, 0) in the minority spin to the bottom of the conduction bands at Γ in the other. The least direct gap within one spin lies at Γ. Here k is in the reciprocal axes of the conventional cell."]}, "run_times": {"relaxation_and_ground_state": ["The learned potential PET-OMat, first guess at the structure, which DFT may not use (15 atoms): 10 s on 4 vCPUs (AMD EPYC).", "r²SCAN+U single point (15 atoms, 3×3×3 k-mesh, spin-polarised): 32 s on 4 vCPUs (Intel Xeon).", "r²SCAN+U search for the lowest filling of the orbitals, 3 runs (15 atoms, 2×2×2 k-mesh, spin-polarised, light settings): 34 s to 3.1 min each on 4 vCPUs (Intel Xeon), summing to 5.7 min.", "r²SCAN+U single point, 16 runs (15 atoms): from 8 s (3×3×3 k-mesh, light settings) to 38 s (3×3×3 k-mesh, spin-polarised) on 4 vCPUs (Intel Xeon), summing to 5.8 min.", "r²SCAN+U single point, 5 runs (30 atoms, spin-polarised, light settings): from 14 s (15 k-points) to 17 s (16 k-points) on 16 vCPUs (Intel Xeon), summing to 78 s.", "r²SCAN+U relaxation, 6 runs (spin-polarised): from 17 s (15 atoms, 3×3×3 k-mesh, 5 steps) to 63 s (30 atoms, 64 k-points, 2 steps) on 16 vCPUs (Intel Xeon), summing to 2.9 min.", "r²SCAN+U single point with band energies, 2 runs (15 atoms, 128 k-points, spin-polarised): 23 s (bands at 75 k-points) and 30 s (bands at 10 k-points) on 16 vCPUs (Intel Xeon).", "Together these used 2.2 vCPU-hours."]}}